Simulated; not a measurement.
{"formula": "NiSO4·H2O", "space_group": "C2/c", "property": "magnetic ordering temperature, exchange couplings and magnons", "method": {"name": "r²SCAN+U (U = 2.4 eV on Ni) fit to collinear orders' energies, with a classical Monte Carlo", "program": "The DFT code and UppASD 6.0.2", "known_error": "On oxides and fluorides with a U it was mostly too low, and came within a quarter of the measured ordering temperature for 7 of 9 in our first test but only 1 of 11 in a second, where it gave 0.1 to 2 times the measured one, and it was far too high for a ferromagnetic iodide."}, "notes": ["The couplings are from the energies of collinear orders, with the relaxed crystal held. 16 runs were made, in cells of up to 36 atoms. The k-meshes have 30 to 63 points.", "The magnons are from linear spin-wave theory without anisotropy.", "The Curie–Weiss temperature is much rougher than an ordering temperature, and can have the wrong sign where couplings compete.", "A coupling's neighbours are the number of such pairs that an atom of its first site has, on average.", "With the same couplings, quantum spins S would have mean-field and Curie–Weiss temperatures (S + 1)/S times as large as these classical ones.", "With a U the couplings and magnons may still be too strong. Classical spins order too low, which can hide that in the temperature.", "The remaining notes are on the crystal's structure and ground state.", "In our tests on oxides of divalent Mn or Ni, the gap in r²SCAN with a U was mostly too narrow, by up to 1.8 eV.", "r²SCAN+U can choose the wrong magnetic order, or give one to a crystal that really has none."], "structure": {"cell": {"a": 6.762, "b": 7.693, "c": 7.409, "beta": 116.82}, "sites": [["Ni", "4c", 0.25, 0.25, 0], ["H", "8f", 0.0871, 0.0454, 0.7038], ["S", "4e", 0, 0.4107, 0.25], ["O", "4e", 0, 0.8793, 0.25], ["O", "8f", 0.0162, 0.302, 0.0943], ["O", "8f", 0.2009, 0.4767, 0.8425]], "relaxed_in": "r²SCAN+U (U = 2.4 eV on Ni)", "starting_structure": "a measured one from the Crystallography Open Database"}, "values": {"neel_temperature_K": 8.0, "mean_field_temperature_K": 13, "curie_weiss_temperature_K": -9.9, "model_keeps_the_order": true, "magnon_bandwidth_meV": 3.7, "fastest_magnon_speed_km_per_s": 1.5, "slowest_magnon_speed_km_per_s": 0.64, "mean_spins_with_what_they_induce_μB": {"Ni": 2.0}, "chief_couplings": [{"pair": "Ni–Ni", "distance_Å": 3.72, "neighbours": 2, "spins": "opposed", "J_meV": -1.03}, {"pair": "Ni–Ni", "distance_Å": 5.12, "neighbours": 2, "spins": "opposed", "J_meV": -0.54}, {"pair": "Ni–Ni", "distance_Å": 5.34, "neighbours": 4, "spins": "parallel", "J_meV": 0.1}, {"pair": "Ni–Ni", "distance_Å": 6.04, "neighbours": 2, "spins": "opposed", "J_meV": 0.1}]}, "ground_state": {"method": "r²SCAN+U", "program": "dft", "energy_above_hull_meV_per_atom": 0, "magnetic_order": "antiferromagnetic"}, "notes_on_the_results": {"notes": ["They are fitted to E = −Σ J e·e over pairs of unit vectors, so a positive J favours parallel spins. There are 7 couplings, out to 7.4 Å, which take in those of longer bonds. Of the couplings, 3 are too small to tell from none, and taken as none. The fit has no separate term for one bond within that reach. The fit misses the energies by 0.01 meV per spin, where those energies span 3.0 meV per spin.", "All of one atom's couplings add up to: Ni +3.33 meV. In such a sum each counts as positive where it favours this order. In the model, parallel spins lie 3.0 meV per spin above this order, with the structure held.", "In the model this order is stable against every small turn, so no spiral, canting or other order lies lower."]}, "run_times": {"this_property": ["r²SCAN+U single point, 15 runs (spin-polarised): from 9 s (18 atoms, 63 k-points) to 28 s (36 atoms, 36 k-points) on 16 vCPUs (AMD EPYC), summing to 3.8 min.", "r²SCAN+U single point (18 atoms, 63 k-points, spin-polarised): 27 s on 4 vCPUs (Intel Xeon).", "UppASD, classical Heisenberg Monte Carlo temperature scan with the model's ground state and spin waves (4 spins and 20 couplings per cell, supercells of some thousands of spins): 17 s on 16 vCPUs (Intel Xeon).", "Together these used 66 vCPU-minutes."]}}